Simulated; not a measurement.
{"formula": "KFeCl4", "space_group": "Pnna", "property": "relaxed structure and formation energy", "method": {"name": "r²SCAN+U+rVV10 (U = 2.5 eV on Fe)", "program": "dft", "known_error": "On oxides and halides with a U in our tests, it missed measured formation enthalpies by 0.03 eV per atom and volumes by 2% on average. Its competing phases and elements may have used one too. Put on one zero, their energies agreed within 0.13 meV per atom in nine of ten, but about one magnetic run in fifty ended in another state."}, "notes": ["A learned potential took the relaxation's first steps, and DFT finished it. No distortion of lower symmetry was looked for, except any that an order of spins or orbitals brings, so the crystal may be unstable against one.", "The hull is built from a list of measured and predicted phases of these elements, in the same method. Most of those were relaxed by a learned potential and then loosely by DFT, which in a few left the potential's cell as it was.", "The energies of the metals with a U, and of O₂, F₂ and Cl₂, each have a shift that is fitted to measured formation enthalpies.", "A label such as Cl1 counts that element's sites, in the structure's order.", "The formation energy is relative to bcc K, Fe's fitted energy and Cl₂'s fitted energy.", "In our tests on five chlorides and bromides, the gap in r²SCAN with a U was up to 1.5 eV too narrow.", "r²SCAN+U+rVV10 can choose the wrong magnetic order, or give one to a crystal that really has none."], "structure": {"cell": {"a": 7.296, "b": 9.642, "c": 9.531}, "sites": [["K", "4d", 0.1787, 0.25, 0.25], ["Fe", "4c", 0.25, 0, 0.6838], ["Cl", "8e", 0.0086, 0.0455, 0.8165], ["Cl", "8e", 0.1674, 0.679, 0.9468]], "relaxed_in": "r²SCAN+U+rVV10 (U = 2.5 eV on Fe)", "before_relaxation": {"source": "a calculated one from the Materials Cloud three-dimensional crystals database, as copied in the data set Massive Atomic Diversity", "space_group": "P2_1/c", "cell": {"a": 7.208, "b": 9.925, "c": 12.071, "beta": 126.66}, "sites": [["K", "4e", 0.0763, 0.244, 0.2543], ["Fe", "4e", 0.4319, 0.5061, 0.6826], ["Cl", "4e", 0.1953, 0.5329, 0.1882], ["Cl", "4e", 0.235, 0.1696, 0.0578], ["Cl", "4e", 0.3213, 0.5462, 0.8136], ["Cl", "4e", 0.3753, 0.6807, 0.5556]]}}, "values": {"formation_energy_eV_per_atom": -1.492, "energy_above_hull_meV_per_atom": 0, "band_gap_eV": 2.87, "gap_is_direct": false, "least_direct_gap_eV": 2.88, "density_g_per_cm3": 2.35, "volume_Å3_per_atom": 27.94, "magnetic_order": "antiferromagnetic", "kind_of_order_is_decided_in_this_method": true, "net_moment_μB_per_formula_unit": 0.0, "dimensions_of_bonding": 3, "is_polar": false, "nearest_neighbours_Å": {"Fe–Cl": 2.21, "K–Cl": 3.17}, "neighbours": {"K": "8 Cl (2 at 3.17, 2 at 3.18 and 4 at 3.22 Å) [KCl₈ triangular dodecahedron]", "Fe": "4 Cl at 2.21 Å [FeCl₄ tetrahedron, angles 105 to 113°]", "Cl1": "1 Fe at 2.21 Å and 2 K at 3.18 and 3.22 Å", "Cl2": "1 Fe at 2.21 Å and 2 K at 3.17 and 3.22 Å"}, "shortest_distances_of_other_pairs_Å": {"K–Fe": 4.0}, "lowest_mixture_of_other_formulas": [{"formula": "K6Fe3Cl14", "space_group": "P1", "share_of_atoms": 0.59, "formation_energy_eV_per_atom": -1.72, "structure_is_from": "Alexandria"}, {"formula": "FeCl3", "space_group": "R-3", "share_of_atoms": 0.359, "formation_energy_eV_per_atom": -1.054, "structure_is_from": "the Materials Project"}, {"formula": "KCl3", "space_group": "Pnma", "share_of_atoms": 0.051, "formation_energy_eV_per_atom": -1.197, "structure_is_from": "our own calculations"}], "energy_above_that_mixture_meV_per_atom": -38}, "measured": ["Measured on KFeCl4 (P21): volume 29.37 Å³/atom (293 K, diffraction)."], "notes_on_the_results": {"notes": ["The crystal's relaxation began in space group P2_1/c with 24 atoms in the primitive cell, and ended within 0.03 Å of the higher symmetry of space group Pnna.", "Another structure of this formula, one from the Materials Project in space group P2_1/c, is level with the crystal, and has nearly the same volume.", "Occupations of the d shells' natural orbitals, out of 1 for each spin, with U = 2.5 eV on Fe: Fe, majority 1.00 × 5 and minority 0.25 × 2, 0.22, 0.13, 0.12.", "The band gap is indirect, from the zone-boundary point k = (0.5, 0, 0) to Γ. The least direct gap lies at the zone-boundary point k = (0.5, 0, 0). Here k is in the reciprocal axes of the conventional cell."]}, "run_times": {"relaxation_and_ground_state": ["The learned potential PET-OMat, first guess at the structure, which DFT may not use (24 atoms): 10 s on 4 vCPUs (AMD EPYC).", "r²SCAN+U+rVV10 single point, 15 runs (spin-polarised): from 12 s (24 atoms, 16 k-points, light settings) to 33 s (48 atoms, 8 k-points, light settings) on 16 vCPUs (AMD EPYC), summing to 4.0 min.", "r²SCAN+U+rVV10 single point (24 atoms, 16 k-points, light settings): 22 s on 4 vCPUs (AMD EPYC).", "r²SCAN+U+rVV10 relaxation, 5 runs (24 atoms, spin-polarised): from 23 s (54 k-points, 2 steps) to 53 s (16 k-points, 6 steps) on 16 vCPUs (AMD EPYC), summing to 3.4 min.", "r²SCAN+U+rVV10 single point with band energies, 2 runs (24 atoms, 54 k-points, spin-polarised): 52 s (bands at 19 k-points) and 2.4 min (bands at 60 k-points) on 16 vCPUs (AMD EPYC).", "Together these used 2.9 vCPU-hours."]}}